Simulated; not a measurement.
{"formula": "LaVO4", "space_group": "P2_1/c", "property": "the optical frequencies, with the atoms that move in each", "method": {"name": "lattice dynamics at Γ, starting from the crystal as relaxed in vdW-DF3-opt2", "program": "VASP 6.6.1", "run_in": "vdW-DF3-opt2", "as_run": ["VASP calculated the vibrations at Γ from displacements in vdW-DF3-opt2, for the relaxed crystal."], "in_general": "The harmonic frequencies at the zone centre of the primitive cell are calculated in the ground state's own method and magnetic order, for a metal or an insulator. They leave out the longitudinal shift, anharmonicity and the rest of the zone, so they can't show that a crystal is stable. Against 15 or more crystals' measurements, r²SCAN's and HSE06's highest frequency was typically 2 or 3% off, more if soft. Our DFT code gives the force constants, or VASP the forces on displaced atoms, from which our own scripts take them. The scripts impose the crystal's symmetry and the acoustic sum rule, and find the modes."}, "notes": ["VASP calculated the vibrations at Γ from displacements in vdW-DF3-opt2, for the relaxed crystal."], "values": {"lowest_optical_vibration_at_Γ_in_cm⁻¹": 64, "highest_vibration_at_Γ_without_the_longitudinal_shift_in_cm⁻¹": 878}, "structure": {"cell": {"a": 6.708, "b": 7.274, "c": 8.374, "beta": 125.78}, "sites": [["La", "4e", 0.1734, 0.1566, 0.2767], ["V", "4e", 0.3152, 0.6653, 0.1995], ["O", "4e", 0.1113, 0.6547, 0.6137], ["O", "4e", 0.182, 0.0021, 0.7555], ["O", "4e", 0.3431, 0.6058, 0.0169], ["O", "4e", 0.3871, 0.2213, 0.1169]], "relaxed_in": "vdW-DF3-opt2", "starting_structure": "a measured one from the Crystallography Open Database"}, "notes_on_the_results": {"notes": ["Optical vibrations at Γ in cm⁻¹, each with the element that has the largest share of its kinetic energy: 64 (69% La), 70 (74% La), 78 (75% La), 87 (71% La), 90 (61% La), 98 (54% O), 102 (78% La), 102 (74% La), 117 (78% La), 120 (62% O), 125 (75% La), 128 (64% O), 133 (61% O), 144 (59% O), 154 (55% O), 154 (91% O), 155 (45% O), 155 (71% O), 164 (36% O), 169 (48% La), 170 (40% V), 185 (77% O), 187 (48% O), 197 (81% O), 203 (52% O), 220 (85% O), 225 (82% O), 226 (74% O), 227 (77% O), 238 (72% O), 250 (80% O), 251 (97% O), 253 (92% O), 282 (88% O), 288 (91% O), 294 (80% O), 299 (94% O), 321 (83% O), 321 (94% O), 341 (97% O), 349 (88% O), 361 (95% O), 361 (94% O), 377 (95% O), 381 (89% O), 383 (87% O), 391 (90% O), 413 (79% O), 419 (93% O), 422 (73% O), 426 (77% O), 429 (95% O), 468 (82% O), 764 (66% O), 766 (67% O), 771 (65% O), 784 (67% O), 790 (69% O), 791 (64% O), 808 (72% O), 817 (72% O), 828 (70% O), 830 (79% O), 836 (69% O), 846 (97% O), 848 (87% O), 857 (98% O), 865 (82% O), 878 (78% O). In a polar crystal these are the transverse frequencies.", "Each element's frequency in cm⁻¹, if one of its atoms moved in every primitive cell, all in step, with the other atoms held, as a root mean square over sites and directions: La 128, V 504 and O 482. The root mean square of all the frequencies at Γ, with the three acoustic ones as zero, is 447 cm⁻¹."]}, "run_times": {"this_calculation": ["VASP, vdW-DF3-opt2 forces in one displaced cell for Γ phonons, 36 runs (24 atoms, 36 k-points): 7.5 to 28 min each on 16 vCPUs, summing to 7.2 h."]}}